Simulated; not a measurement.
{"formula": "Cs2Au2GeS4", "space_group": "Fddd", "property": "Mössbauer parameters", "of": {"nucleus": "197Au"}, "method": {"name": "r²SCAN+rVV10", "program": "dft", "known_error": "Those of linear gold(I) were 11 to 38% too small, and those of square-planar gold(III) up to 1.9 mm/s off, most of all where the measured one is near zero."}, "notes": ["Spin–orbit coupling is left out, which can move the gradients at and beside Au. In our tests it moved some heavy elements' by next to nothing, and Bi's in Bi₂Se₃ by over half.", "The line was fitted to shifts from −1.47 to +2.45 mm/s, so one outside that range may be further off.", "The remaining notes are on the crystal's structure and ground state.", "The gap in r²SCAN+rVV10 is typically 20 to 30% too narrow, by our tests.", "With spin–orbit coupling a gap in r²SCAN+rVV10 is usually too narrow, so it needn't be nearer the real one than the gap without."], "values": {"sites": {"Au": {"isomer_shift_mm_per_s": null, "quadrupole_splitting_mm_per_s": -5.72, "Vzz_1e21_V_per_m2": -52.6, "asymmetry": 0.39, "Vzz_axis": "towards a neighbouring S"}}}, "structure": {"origin_choice": 2, "cell": {"a": 6.183, "b": 13.854, "c": 24.059}, "sites": [["Cs", "16g", 0.125, 0.125, 0.3068], ["Au", "16g", 0.125, 0.125, 0.5625], ["Ge", "8a", 0.125, 0.125, 0.125], ["S", "32h", 0.0723, 0.2782, 0.4303]], "relaxed_in": "r²SCAN+rVV10", "starting_structure": "a guess, made by putting other elements into another crystal's structure, and relaxing or resizing it with learned potentials"}, "ground_state": {"method": "r²SCAN+rVV10", "program": "dft", "energy_above_hull_meV_per_atom": 0, "magnetic_order": "none"}, "notes_on_the_results": {"notes": ["The parameters are for atoms at rest. Velocities are for the γ ray of 77.3 keV. The splitting has the sign of eQVzz, for the ground level's tabulated quadrupole moment Q of +547 mb (Stone, IAEA, INDC(NDS)-0833, 2021).", "At Au the isomer shift comes out as +2.61 mm/s.", "By Löwdin's projections in the DFT code, Au's d orbitals hold 9.66 electrons, and dxy + dx²−y² − (dxz + dyz)/2 − dz² is +0.24, with z along the axis of Vzz. These counts move charge from anions to cations, so they compare only between sites with like neighbours, and to about 0.03 electron. A positive imbalance makes Vzz more positive, but uneven p orbitals, which aren't counted, often outweigh it.", "The isomer shift is against a source in Pt, from the density at the nucleus by a straight line that is fitted to the measured shifts of 12 sites. It misses those by nearly a fifth of their range, so the shift isn't given as a value."]}, "run_times": {"this_property": ["r²SCAN+rVV10 single point with electric field gradients (18 atoms, 80 k-points): 57 s on 4 vCPUs (Intel Xeon).", "r²SCAN+rVV10 single point (18 atoms, 80 k-points): 10 s on 16 vCPUs (AMD EPYC).", "Together these used 6.5 vCPU-minutes."]}}